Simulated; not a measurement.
{"formula": "ScTiCu4", "space_group": "P4/mmm", "property": "magnetic ground state among collinear orders", "method": {"name": "r²SCAN", "program": "dft", "known_error": "On metals with no moment on V to Ni or in an f shell in our tests, it told rightly whether a magnet has a net moment or is an antiferromagnet in 4 of 7, gave moments to 7 of 18 that have no magnetic order, and made weak magnets' moments several times too large. Its competing phases and elements may have used any of our builds. Put on one zero, their energies agreed within 0.13 meV per atom in nine of ten, but about one magnetic run in fifty ended in another state."}, "notes": ["The moments are spins alone, and a site's is that within a sphere whose radius is about 0.4 of its atom's shortest bond.", "A label such as Cu1 counts that element's sites, in the structure's order.", "r²SCAN can give a metal moments that are too large, or that the real one lacks, and can choose the wrong order."], "caution": "Some of these results are doubtful; see the notes after them.", "values": {"magnetic_order": "antiferromagnetic", "kind_of_order_is_decided_in_this_method": false, "net_moment_μB_per_formula_unit": 0.0, "site_moments_μB": {"Ti": [0.37, -0.37], "Cu1": [0.03, -0.03]}, "list_of_orders": [{"order": "the ground state's order (spins opposed in none of the Ti–Ti pairs at 3.20 Å and all at 8.20 Å)", "energy_meV_per_magnetic_atom": -3.0}, {"order": "parallel spins", "energy_meV_per_magnetic_atom": 0}, {"order": "spins opposed in 1/4 of the Ti–Ti pairs at 3.20 Å and none at 8.20 Å", "energy_meV_per_magnetic_atom": 13.7}, {"order": "spins opposed in half of the Ti–Ti pairs at 3.20 Å and all at 8.20 Å", "energy_meV_per_magnetic_atom": 31}]}, "structure": {"cell": {"a": 3.196, "c": 8.204}, "sites": [["Sc", "1a", 0, 0, 0], ["Ti", "1d", 0.5, 0.5, 0.5], ["Cu", "2g", 0, 0, 0.3347], ["Cu", "2h", 0.5, 0.5, 0.184]], "relaxed_in": "r²SCAN", "starting_structure": "a calculated one from the Alexandria database"}, "ground_state": {"method": "r²SCAN", "program": "dft", "energy_above_hull_meV_per_atom": 15}, "notes_on_the_results": {"notes": ["By their coarse meshes of k-points, the list's energies can be several meV off.", "The magnetic order is undecided, since the lowest states are too close to rank with confidence. One of them has a net moment of 0.5 μB per formula unit, and the values are for another. Spins are parallel out to 7.15 Å, and opposed in all of the Ti–Ti pairs at 8.20 Å and in all at 8.80 Å. The spins form alternating (001) layers, 8.2 Å apart.", "This is the lowest state found from eight collinear starts. The list's distances and energies, per Ti, are from rougher runs with fewer k-points, on the structure relaxed from parallel spins. With the full k-points, and relaxed only where that promised a gain, this state lies 3.0 meV per Ti below parallel spins. Relaxing this order promised next to no gain, so its structure is the one to which the parallel start relaxed. The list leaves out further states, from +32 up."]}}